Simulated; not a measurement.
{"formula": "Rh2AuZn8", "space_group": "C2/m", "property": "optical response and colour of a metal", "method": {"name": "r²SCAN", "program": "dft", "known_error": "In our tests on 21 metals, its reflectance near 633 nm missed the measured one by 4 percentage points in the median, but by 19 to 28 in copper, TiN and AuAl₂, and in an earlier test by 38 in VN."}, "notes": ["The spectrum is that of independent particles, without local fields or spin–orbit coupling. The free electrons' damping isn't calculated, but taken as 0.1 eV. The transitions between bands are smeared by 0.1 eV, and their lifetimes, which would smooth peaks and dips, are left out.", "A reflectance is a flat surface's at normal incidence, and the colour is that of its mirror reflection in daylight. They and ε are means over polarisations. The film is free-standing and has that mean ε, and the sunlight is AM1.5G. The sphere is far smaller than the wavelength, and a value for a range is a mean over photon energy.", "The lowest plasmon is taken as the first energy at which ε₁ rises through zero with an ε₂ under 2, or under 5 if that zero is sharp. The strongest peak of energy loss can lie far higher. Over 8 eV ε₁ often grazes zero, so the plasmon can be many eV wide, and another zero could have counted. Its energy hasn't been tested against measurement."], "structure": {"cell": {"a": 13.298, "b": 4.003, "c": 6.437, "beta": 114.26}, "sites": [["Rh", "4i", 0.2836, 0, 0.347], ["Au", "2a", 0, 0, 0], ["Zn", "4i", 0.108, 0, 0.4489], ["Zn", "4i", 0.1807, 0, 0.899], ["Zn", "4i", 0.3522, 0, 0.7952], ["Zn", "4i", 0.4625, 0, 0.2787]], "relaxed_in": "r²SCAN", "starting_structure": "a calculated one from the Alexandria database"}, "values": {"unscreened_plasma_energy_of_free_electrons_eV": 5.12, "least_unscreened_plasma_energy_over_polarisations_eV": 4.67, "polarisation_of_plasmon_and_onset": "in the direction in which the crystal conducts best", "lowest_plasmon_eV": 14.44, "interband_onset_eV": null, "reflectance_percent": {"450 nm": 50, "550 nm": 56, "633 nm": 60, "650 nm": 60}, "permittivity_at_633_nm": {"ε1": -5.0, "ε2": 18}, "interband_ε2": {"0.5 eV": 58, "0.75 eV": 50, "1 eV": 45, "1.25 eV": 31, "1.5 eV": 22, "2 eV": 17, "3 eV": 13, "5 eV": 8.2}, "plasmonic_quality_−ε1/ε2_at_633_nm": 0.28, "colour_CIELAB": {"L*": 79, "a*": 1, "b*": 6, "C*": 6}, "sunlight_absorbed_by_an_opaque_piece_percent": 37, "daylight_through_a_10_nm_film_percent": 27, "width_of_hyperbolic_range_eV": 0.0, "absorption_of_a_small_sphere_in_water_um2_per_um3": {"400 to 700 nm": 17, "700 to 1350 nm": 4.6}, "mean_interband_ε2_from_800_to_2500_nm": 40}, "ground_state": {"method": "r²SCAN", "program": "dft", "energy_above_hull_meV_per_atom": 51, "magnetic_order": "none"}, "notes_on_the_results": {"notes": ["The free electrons' plasma energy is 5.12 eV (5.4 along b, 5.3 at 41° from a and 4.7 at 16° from c). The plasmon is given for light polarised in the direction in which the crystal conducts best. With the transitions between bands, the lowest plasmon lies at 14.44 eV, where that polarisation's ε₁ rises through zero and ε₂, with the free electrons' part, is 1.2.", "For light polarised in the direction in which the crystal conducts best, the ε₂ of the transitions between bands is already over 1 at 0.3 eV, the lowest energy that is looked at, so no onset is given. A clear window, in which it stays under 1 just above the plasmon, is looked for only where the plasmon lies under 5 eV.", "At 633 nm, by axis, ε is −9.0 + 13i at 54° from c, −8.2 + 19i along b and 2.2 + 21i at 29° from a. Depending on the polarisation, the reflectance runs from 53 to 64%, a contrast of 11 points.", "The absorption of a small sphere of it in water has no strong, clear peak between 0.5 and 5 eV, but rises to 64 μm² per μm³ by 5 eV. The sphere's plasmon needs ε₁ near −3.5 and a small ε₂.", "From 2.46 eV to 3.35 eV, ε₁ is negative for one polarisation and positive for another, and that is the widest of several such stretches. But to count as hyperbolic it has to be larger in size than ε₂ in both, and no such range is 0.05 eV wide. Within that stretch it comes nearest at 2.96 eV, where ε is −2.6 + 11i along b and 2.9 + 15i at 20° from a."]}, "run_times": {"this_property": ["r²SCAN single point with independent-particle optics (11 atoms, 432 k-points, 135 bands, k·p interpolation between the k-points): 68 s on 16 vCPUs (Intel Xeon)."]}}